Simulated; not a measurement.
{"film": "amorphous In–Ta oxide (In:Ta = 5:1)", "defect": "an oxygen vacancy", "series": "Oxygen vacancies in amorphous In–Ta oxide (In:Ta = 5:1), from site to site", "method": "Plane-wave PAW DFT in our DFT code, at the one k-point (¼, ¼, ¼) and at the film's own fixed lattice. r²SCAN found the structures, with the middle of a smooth cutoff at 330 eV in the searches and then at 540 eV. HSE06, DD-PBE0 and HISS are single points at those structures, at 510 eV. DD-PBE0 has 1/ε∞ = 0.243 of exact exchange, by the film's calculated ε∞, and HISS is a double range-separated hybrid. An even number of electrons was relaxed without spin, and then tested for a lower magnetic state in r²SCAN, but in the hybrids' single points only at saddles with a narrow gap, and where Ta has about a fifth or more of r²SCAN's highest filled level. \"HSE06, relaxed\" is no single point, but has each structure converged again in HSE06. At each charge DFT relaxed starting structures about the site, and for a full shell that stayed there a learned potential proposed more. The lowest form at the site was taken, which needn't be the lowest in the cell. Where hops were searched, it then settled, step by step, into any lower minimum that it reaches with its electrons kept, either over less than 0.2 eV or, if that minimum is no hop away, by a way no higher than its lowest hop. Values are for the settled form unless they say otherwise. No search was made for single electrons on one or two Ta ions, which r²SCAN may not hold. A vacancy lies at that O site of the perfect film which is left over when all O are matched to those by the least movement, so it can move while trapped electrons stay on some of the same metals. An ionised one often settles at another site, and its main level then includes that move. Annealing, which wasn't done, would let an ionised one find lower sites and the glass close up further about it, and so raise its levels. Where no other start held two electrons, some moved metals or an O by 1 to 3 Å to make room for them, and how fast such a form arises is unknown. A formation energy has the Fermi level at the conduction edge, counts O from ½O₂ and H from ½H₂ at rest, and has Kumagai and Oba's correction for a charge's images. A level (q/q′) is the Fermi level at which those charges tie. Levels are counted from the same method's conduction edge in the perfect cell, with its atoms at rest, so a negative one is in the gap and a positive one in the band. That edge is at Γ, from a 2×2×2 mesh. Electrons that spread over more than a quarter of the atoms are the band's, and give no value. Atoms' shares and charges, lengths and harmonic wavenumbers are r²SCAN's. A free energy adds the ideal gas and three modes for each atom that comes or goes, and no other change in the film's vibrations or edges. To see whether the glass itself had relaxed, each full shell's form was undone, with any missing O put back in the best of up to 25 holes. A form one hop away wasn't, and may include such a gain. It's the end of one of the lowest few hops, and others may end lower. A metal counts as bonded to O and to H within 2.65 and 2.45 Å for In and 2.6 and 2.3 Å for Ta. A bond to O is broken or made if it passes that by 0.15 Å on both sides. Coordinates are in Å from the O, the vacant site, the H or the middle of two H.", "film's_making": "The film is modelled by 6 cubic and periodic cells of 160 atoms, with no surface and no hydrogen of their own. They're fully oxidised (In at +3, Ta at +5), so no cation dopes them, and they have no carriers. A learned potential cooled each from a melt, at 30 K/ps from 1,900 to 700 K, at no pressure. Its cations began mixed at random, and cells so small can't show whether they would separate. r²SCAN relaxed the cells to zero pressure, though a cube keeps a shear stress, mostly of 1 to 2 GPa, and aged them: it put a vacancy (neutral, and +2) or a proton at each O, or a hydride beside each metal atom, relaxed, undid that and relaxed again, and kept forms that were over 0.04 eV lower with no O–O or metal–metal bond. A wider search can still find lower ones. A sputtered or ALD film isn't made so, and its structure may differ.", "known_errors": "A random sample of defects was repeated, across some tens of amorphous oxides of In or Sn with various other cations. At the same structures, 34 r²SCAN levels differed in VASP by 0.03 eV, and 70 formation energies by 0.05 (root mean squares; 2 and 4% of the gap). From each method's conduction edge, 136 levels lay on average 0.53 eV higher in r²SCAN than in the RPA with G₀W₀'s edge, and 0.38 higher in HSE06 (20 and 14% of G₀W₀'s gap). DD-PBE0's and HISS's differed from the RPA's by 2 and 4% of it (root mean squares), though their gaps are 19 and 23% wider. None of those was a one-electron level, or that of a hydroxyl's own search. The following tests are of the same methods in amorphous In–Ga–Zn oxides, and not in this film. At 34 sites r²SCAN's search was repeated with twice the effort and another seed. Of their 60 forms, 49 kept their energy within 0.05 eV. Seven came out lower, by up to 0.4 eV (about 30% of r²SCAN's gap), and four higher, by up to 0.75. Forms in five compositions were relaxed again in cells eight times as large, in r²SCAN at the lower cutoff and with no new search. Some bare vacancies then gave their electrons to the band, and fell by 0.4 to 1.5 eV (30% of r²SCAN's gap or more), so the small cell can hold forms that a film wouldn't. They were all three neutral ones whose filled level lay within 0.3 eV of the conduction edge, three of 13 from there to 0.7, and seven of nine at +1 within 0.6, but none of 13 deeper forms. With electrons kept at the defect, 39 levels moved by 0.05 eV (root mean square; 4% of that gap), and 81 formation energies by 0.06, but 20 others, in which more than five atoms move over 0.5 Å, by 0.18 (15%). Where the ionised vacancy barely stays at its site, how far it settles depends on the search. ", "lab_check": "Nothing that this method gives for defects in this film has been checked against measurements. Against six measured amorphous oxides with Sn or Mg, HSE06's gaps were on average 31% too narrow, and HISS's and DD-PBE0's 12 and 15% off (root mean squares). What follows is of the same method in oxides of In, Ga and Zn alone. We found no measured thermodynamic level or formation energy of this defect in an amorphous film, so those and their trends with composition are unchecked. In crystalline ZnO, each method makes the vacancy deep, with no stable +1 charge, as is observed. Its filled level's depth there was 32% (1.0 eV) less than its absorption peak's energy in HSE06, which misses our bar of 0.8 eV, and 9 to 11% less in DD-PBE0 and HISS. With no bar set, 53 neutral vacancies' filled levels in amorphous InGaZnO₄ were compared with the mean optical depths of states in two sorts of transistor, which were put down to vacancies only by comparison with DFT. On average HSE06's were 17 and 31% too shallow, DD-PBE0's 36 and 13% too deep, and HISS's within 15%. HSE06's gap of amorphous InGaZnO₄ is 21% under measured ones, and DD-PBE0's and HISS's are 8 to 9% over.", "cell": {"atoms": "In50 Ta10 O100", "side_Å": 12.75, "film's_density_g/cm³": 7.25}, "site": "cell 3, site 99 (In4), an O that was chosen at random, apart from its cell's others", "that_O_in_the_perfect_film": {"its_metals_(and_how_many_O_each_has)": "In at 2.15 Å (6 O), In at 2.18 Å (6 O), In at 2.21 Å (6 O), In at 2.26 Å (6 O)", "Bader_charge_e": -1.29, "electron's_potential_energy_over_the_mean_at_O_eV": -0.08, "atoms_within_3.5_Å_xyz": "O 0.00 0.00 0.00; In -2.13 0.21 0.24; In 1.16 -1.81 0.37; In 0.70 1.52 1.45; In -0.03 0.01 -2.26; O 1.71 -1.03 -1.77; O -1.38 1.68 1.73; O -1.95 1.01 -1.76; O 1.12 0.14 2.99; O 0.24 -2.41 2.13; O 3.04 -0.88 0.74; O -2.55 -1.68 1.16; O -0.07 -3.04 -1.27; O 0.67 2.10 -2.70"}, "cell's_gap_eV": {"r²SCAN": 1.5, "HSE06": 2.47, "DD-PBE0": 3.11, "HISS": 3.39, "HSE06, relaxed": 2.59}, "calculated_static_permittivity_in_the_correction": 18.8, "charges": [{"charge": "+2", "starting_structures": "22, of which 22 went to another place or bonding", "has_settled_at_another_O_site": {"its_metals_(and_how_many_O_each_has)": "Ta at 2.00 Å (7 O), In at 2.13 Å (7 O), In at 2.17 Å (6 O), In at 2.54 Å (6 O)", "Bader_charge_e": -1.3, "electron's_potential_energy_over_the_mean_at_O_eV": 0.2}, "from_the_chosen_site_Å": 4.8, "film's_change": {"furthest_move": "O by 2.90 Å", "move_over_0.5_Å": "3 O and 1 In", "bonds_broken": "6 In–O and 1 Ta–O", "bonds_made": "7 In–O"}, "atoms_within_3.5_Å_xyz": "O -1.50 1.28 0.28; O 0.74 1.82 -0.82; O -1.12 -0.71 -1.69; O 1.55 -1.49 0.15; Ta -0.83 1.16 -1.63; In 2.18 0.42 -0.29; In -0.46 -2.25 -0.51; O 1.74 0.87 1.79; In -0.27 1.76 1.96; In 1.06 -1.23 2.34; O -0.82 -0.19 2.78; O -0.70 -2.41 1.55; O 2.01 -0.03 -2.44; In -2.50 -1.27 1.87", "formation_energy_eV": {"r²SCAN": 1.87, "HSE06": 1.92, "DD-PBE0": 2.52, "HISS": 2.83, "HSE06, relaxed": 2.03}, "of_which_the_images'_correction_in_r²SCAN_eV": 0.23, "a_lower_form_one_hop_away": {"hop": "the vacancy moves", "barrier_in_r²SCAN_eV": 0.57, "formation_energy_eV": {"r²SCAN": 1.66, "HSE06": 1.88, "DD-PBE0": 2.47, "HISS": 3.04, "HSE06, relaxed": 2.03}}, "formation_energy_at_the_chosen_site,_before_it_settles_eV": {"r²SCAN": 3.39, "HSE06": 3.31, "DD-PBE0": 3.92, "HISS": 4.19, "HSE06, relaxed": 3.41}}, {"charge": "+1", "starting_structures": "5, of which 5 gave electrons to the conduction band", "no_form": "r²SCAN found none here, and the hybrids weren't tried."}, {"charge": "0", "starting_structures": "35, of which 9 gave electrons to the conduction band", "trapped_electrons": {"of_the_highest_filled_level": "In with 4 O has 23% (and gains 0.73 e), In with 5 O has 10% (and gains 0.27 e)", "closest_of_those_metals": "In–In at 3.14 Å, against 3.86 in the perfect film"}, "film's_change": {"furthest_move": "O by 1.02 Å", "move_over_0.5_Å": "1 O", "bonds_broken": "4 In–O", "bonds_made": "3 In–O"}, "atoms_within_3.5_Å_xyz": "In -1.80 0.03 0.19; In 0.79 -1.75 0.29; In 1.01 1.46 1.43; O 2.24 -0.23 0.67; O -1.10 1.67 1.45; O 1.46 -1.02 -1.74; In -0.10 -0.03 -2.66; O -1.87 1.00 -1.88; O 0.13 -2.35 2.16; O 1.06 0.22 3.11; O -0.16 -3.15 -1.29; O -2.71 -1.78 1.24", "trapped_electrons'_Kohn–Sham_level_eV": {"r²SCAN": -0.36, "HSE06": -0.77, "DD-PBE0": -1.38, "HISS": -1.15}, "formation_energy_eV": {"r²SCAN": 3.89, "HSE06": 3.61, "DD-PBE0": 3.62, "HISS": 4.07}}], "level_(+2/0)_from_the_conduction_edge_eV": {"r²SCAN": 1.01, "HSE06": 0.84, "DD-PBE0": 0.55, "HISS": 0.62}, "that_level_with_the_lower_forms_one_hop_away_eV": {"r²SCAN": 1.12, "HSE06": 0.86, "DD-PBE0": 0.57, "HISS": 0.51}, "stable_charge_at_the_conduction_edge,_before_any_hop": {"r²SCAN": "+2", "HSE06": "+2", "DD-PBE0": "+2", "HISS": "+2"}, "those_methods_agree_on_it": true, "levels_with_every_charge_at_the_chosen_site_eV": {"(+2/0)": {"r²SCAN": 0.25, "HSE06": 0.15, "DD-PBE0": -0.15, "HISS": -0.06}}, "notes": ["At charge 0, relaxing in HSE06 led to another structure, with a move of 0.7 Å, so that has no value.", "At charge 0, r²SCAN's search found a way under 0.2 eV high on which it gives electrons to the conduction band."], "note_on_the_runs": "A run of rough relaxations has up to four, with the time of all and the steps of the longest.", "run_times": ["rough r²SCAN relaxations of a search, in our DFT code, 37 runs (159 to 160 atoms): 81 to 1,729 s each on 4 vCPUs (AMD EPYC, AMD EPYC 9755, Intel Xeon).", "relaxations with a learned potential, and not DFT (159 atoms): 13 s on one shared H100.", "r²SCAN relaxation and single point, in our DFT code, 5 runs (159 to 160 atoms): 276 to 410 s each on 8 vCPUs (AMD EPYC, AMD EPYC 9755, Intel Xeon 6975P-C).", "single points in HSE06, DD-PBE0, HISS, with the search for lower states, in our DFT code, 4 runs (159 to 160 atoms): 42 to 57 s each on one H100.", "HSE06 relaxation and single point, in our DFT code, 4 runs (159 to 160 atoms): 25 to 40 s each on one H100.", "the molecule O₂ in each method, in our DFT code (2 atoms): 53 s on one H200.", "r²SCAN force constants by finite differences, in our DFT code (160 atoms): 268 s on 8 vCPUs (AMD EPYC 9755).", "single points in r²SCAN, HSE06, DD-PBE0, HISS, with the search for lower states, in our DFT code (160 atoms): 132 s on one H100.", "single points in HSE06, with the search for lower states, in our DFT code (160 atoms): 40 s on one H100."]}